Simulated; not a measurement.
{"formula": "Ga2Te3", "space_group": "C2/m", "property": "refractive index and optical absorption", "method": {"name": "r²SCAN+rVV10 by independent particles, moved to HSE06's gap, without excitons, local fields, phonons or spin–orbit coupling", "program": "dft", "known_error": "In our tests on 54 crystals with direct gaps over 1.2 eV, it missed the refractive index measured below the gap by 3% on average, while Abbe numbers were about a quarter too high, and absorption near the edge was often only half the measured."}, "notes": ["Local fields would lower the index and the absorption most for light polarised perpendicular to its layers. In our tests on four layered semiconductors, that index less the one within the layers was 0.2 to 0.6 too high, so a large birefringence may be half the real one, and a small one many times too small or of the wrong sign. If p, d or f levels of Te form a band edge, spin–orbit coupling mixes them, which can brighten a weak or forbidden transition, though not one that parity forbids, and can shrink the spread between polarisations.", "Coordinates of k are in the reciprocal axes of the conventional cell."], "caution": "Some of these results are doubtful; see the notes after them.", "values": {"refractive_index_at_long_wavelengths": 3.28, "electronic_permittivity": 10.8, "refractive_index_at_589_nm": 3.73, "refractive_index_at_589_nm_by_polarisation": {"nearly perpendicular to the bc plane": 3.26, "along b": 3.81, "at 4° from c": 4.09}, "birefringence_at_long_wavelengths": 0.576, "birefringence_at_589_nm": 0.828, "abbe_number": null, "onset_of_direct_absorption_at_1_per_μm_eV": 0.89, "onset_above_band_gap_eV": 0.2, "onset_of_direct_absorption_at_10_per_μm_eV": 1.8, "direct_absorption_at_589_nm_per_μm": 17, "efficiency_of_an_ideal_solar_cell_0.5_μm_thick_by_direct_absorption_percent": 18.2}, "structure": {"cell": {"a": 14.501, "b": 4.009, "c": 10.93, "beta": 97.63}, "sites": [["Ga", "4i", 0.1674, 0, 0.4153], ["Ga", "4i", 0.3245, 0, 0.9351], ["Te", "4i", 0.1373, 0, 0.9073], ["Te", "4i", 0.349, 0, 0.407], ["Te", "4i", 0.4095, 0, 0.7434]], "relaxed_in": "r²SCAN+rVV10", "starting_structure": "a calculated one from the Open Quantum Materials Database"}, "ground_state": {"method": "r²SCAN+rVV10", "program": "dft", "energy_above_hull_meV_per_atom": 101, "magnetic_order": "none"}, "notes_on_the_results": {"notes": ["Every transition is moved up by 0.31 eV, which makes the least direct gap 0.75 eV, as in HSE06. The band gap in HSE06 is 0.69 eV, and without phonons nothing is absorbed between the two.", "The transition across r²SCAN+rVV10's least direct gap, at a point near k = (0.87, 0, −0.03), is forbidden or nearly so: its Kane energy 2|p|²/m is under 0.01 eV. The first transition at that point whose mean Kane energy is 1 eV or more lies 1.25 eV higher.", "Some polarisation reaches 1 per μm at 0.85 eV, and at 1.70 eV all of them do, a spread of 0.86 eV. The first polarisation lies along b and the last at 3° from a, 90° apart.", "Up to 8 eV, the mean ε₂, smoothed by 0.1 eV, has peaks of 1.2 at 1.1 eV, 11 at 3.2 eV and 12 at 5.0 eV.", "Light of 589 nm lies above the direct gap, so the index there is the real part of a complex one, which we haven't tested and which can change fast with the wavelength. The mean index doesn't rise from 656 nm to 486, where it is 3.96 and 3.87, so it has no Abbe number.", "Sunlight (AM1.5G) offers 60.8 mA/cm² above the band gap of 0.69 eV, of which a film 500 nm thick on a mirror, with no reflection at its front, absorbs 47.7 by direct transitions. With only the radiative loss of a perfect absorber with that gap, a film's efficiency would be 18.2%.", "Spin–orbit coupling, which is left out, widens the least direct gap by 0.05 eV, and may move the onsets by as much.", "The onsets share the error of HSE06's gap. In our tests on 27 semiconductors to which it gave under 1 eV, HSE06 missed the measured gap by 0.2 eV on average.", "The remaining notes are on the crystal's structure and ground state.", "The crystal lies 101 meV per atom above another structure of this formula, one from the Materials Project in space group Cc.", "In r²SCAN+rVV10, a gap as narrow as this crystal's is often half the real one, or less."]}, "run_times": {"this_property": ["HSE06 single point with band energies (10 atoms, 60 k-points, bands at 6 k-points): 31 s on 16 vCPUs (AMD EPYC).", "r²SCAN+rVV10 single point with independent-particle optics (10 atoms, 120 k-points, 60-point k-mesh for the optics, 129 bands, k·p interpolation between the k-points): 70 s on 4 vCPUs (AMD EPYC).", "r²SCAN+rVV10 single point with independent-particle optics (10 atoms, 120 k-points, 1 k-point for the optics, 14 empty bands): 15 s on 16 vCPUs (AMD EPYC).", "Together these used 17 vCPU-minutes."]}}